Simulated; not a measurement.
{"formula": "Zr4Co2Ga5", "space_group": "P2/m", "property": "magnetic ground state among collinear orders", "method": {"name": "r²SCAN", "program": "dft", "known_error": "On metals of V to Ni other than oxides and halides in our tests, it told rightly whether a magnet has a net moment or is an antiferromagnet in 82 of 96, made strong magnets' net moments 14% too large on average, and gave moments to 13 of 22 that have no magnetic order. Its competing phases and elements may have used any of our builds. Put on one zero, their energies agreed within 0.13 meV per atom in nine of ten, but about one magnetic run in fifty ended in another state."}, "notes": ["The moments are spins alone, and a site's is that within a sphere whose radius is about 0.4 of its atom's shortest bond.", "A label such as Zr1 counts that element's sites, in the structure's order.", "r²SCAN puts the magnetic metals Cr, Fe and Co too low in energy beside many of their compounds, so one that has been made can seem unstable, most of all where that element is among its competing phases.", "Plain r²SCAN's moments in the antiferromagnetic metals that we tested were about right where the measured ones are large, but 1 to 2 μB too high where those are about 2 μB or less. Plain r²SCAN also gives moments, small or large, to many metals that have no magnetic order."], "caution": "Some of these results are doubtful; see the notes after them.", "structure": {"cell": {"a": 6.824, "b": 3.202, "c": 8.715, "beta": 94.5}, "sites": [["Zr", "2m", 0.2635, 0, 0.555], ["Zr", "2m", 0.3317, 0, 0.1319], ["Co", "2n", 0.4304, 0.5, 0.3595], ["Ga", "1b", 0, 0.5, 0], ["Ga", "2n", 0.0542, 0.5, 0.3074], ["Ga", "2n", 0.3159, 0.5, 0.8421]], "relaxed_in": "r²SCAN", "starting_structure": "a calculated one from the Alexandria database"}, "values": {"magnetic_order": "antiferromagnetic", "kind_of_order_is_decided_in_this_method": true, "net_moment_μB_per_formula_unit": 0.0, "site_moments_μB": {"Zr1": [0.03, -0.03], "Zr2": [0.06, -0.06], "Co": [0.99, -0.99]}, "list_of_orders": [{"order": "the ground state's order (spins opposed in all of the Co–Co pairs at 2.56 Å, none at 6.38 Å and none at 6.51 Å)", "energy_meV_per_magnetic_atom": -24}, {"order": "spins opposed in all of the Co–Co pairs at 2.56 Å, none at 6.38 Å and all at 6.51 Å", "energy_meV_per_magnetic_atom": -22}, {"order": "spins opposed in all of the Co–Co pairs at 2.56 Å, all at 6.38 Å and all at 6.51 Å", "energy_meV_per_magnetic_atom": -21}, {"order": "spins opposed in all of the Co–Co pairs at 2.56 Å, all at 6.38 Å and none at 6.51 Å", "energy_meV_per_magnetic_atom": -19.2}, {"order": "parallel spins (0.7 μB on Co)", "energy_meV_per_magnetic_atom": 0}]}, "ground_state": {"method": "r²SCAN", "program": "dft", "energy_above_hull_meV_per_atom": 109}, "notes_on_the_results": {"notes": ["By their coarse meshes of k-points, the list's energies can be several meV off.", "Spins are opposed in all of the Co–Co pairs at 2.56 Å and in none at 3.20 Å. The spins form (101) layers 2.2 to 3.0 Å apart, two up and two down.", "This is the lowest state found from 17 collinear starts. The list's distances and energies, per Co, are from rougher runs with fewer k-points, on the structure relaxed from parallel spins. With the two compared states relaxed and with the full k-points, this state lies 28 meV per Co below parallel spins. The list leaves out further states, from +2.4 up."]}}